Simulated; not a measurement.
{"material": "amorphous SiO₂/largely crystalline HfO₂ with an oxide layer of 75% Y and 25% Ga", "family": "dipole layers between amorphous silica and largely crystalline hafnia", "design": {"dopant": "Ga", "codopant": "Y", "share": 75}, "added_cations_1e14_per_cm2": {"Ga": 1.81, "Y": 5.44}, "method": "Learned potentials made this structure. NEP89 quenched the two films, and PET-MAD relaxed them, and then, with every mass set to 25 u, melted the middle of the stack at 5000 K, held it at 3200 K for 4.5 ps, cooled it to 1400 K in 9 ps and then to 100 K, and relaxed it. r²SCAN at 500 eV (PAW, Γ point, dipole correction) then relaxed it for up to 12 steps, towards 0.12 eV/Å. Atoms tagged 0 stayed where the potentials put them, and those tagged 2 moved as one body. The undoped stacks' and crystalline oxides' values were calculated beforehand in the DFT code, with the same PAW files. A threshold shift is the vacuum step of a blank, which is the same stack with a layer of HfO₂, less this stack's.", "check_against_measurements": "This method missed its check: for six elements, differences between mean shifts were 0.32 V off, where 0.25 was allowed and predicting no change gives 0.44. That supports a large change's direction, and not its size. The other quantities are unchecked. No measured shift was compared for Ga. Measured with Y alone, in other stacks: −0.14 V for 0.1 nm of its oxide, and −0.22 V for 0.7 nm (Zheng et al., IEEE Transactions on Electron Devices, 2022).", "limits": "There is no silicon channel, gate metal or fixed charge, and the layer was put at the interface by hand. The potentials have no explicit long-range electrostatics. PET-MAD's energies favour large dipoles more than r²SCAN's do, so it probably exaggerates differences between layers. The slab's free faces can set its gap. The melt's height is fixed by an assumed volume for each oxide, which the added thickness mostly repeats.", "note": "This is one small glass. Its step scatters from glass to glass by 0.6 to 1.2 V, depending on the layer, so only the mean of many is a prediction. A state's shares are as the DFT code divides it among the atoms, and another division would give other shares.", "zero_of_the_shifts": "The blank only adds HfO₂ to HfO₂, which should shift nothing, yet its vacuum step lies 0.26 ± 0.05 V from that of the stack with no layer, for an unknown cause. So the zero of these shifts is unsure by about that much, and those from the blank were mostly more negative than the measured ones. This layer's mean shift is negative from the blank and positive from the stack with no layer, so the calculation doesn't show which way it moves a threshold.", "threshold_shift_of_all_cells_V": {"mean": -0.229, "standard_error": 0.067, "cells": 128, "mean_from_the_stack_with_no_layer": 0.036}, "r2SCAN": {"vacuum_step_hafnia_less_silica_eV": -0.908, "slab_gap_eV": 4.224, "highest_filled_state_shares": {"O": 0.94, "Si": 0.0, "Hf": 0.02, "Ga": 0.02, "Y": 0.01}, "lowest_empty_state_shares": {"O": 0.4, "Si": 0.0, "Hf": 0.59, "Ga": 0.0, "Y": 0.01}, "threshold_shift_V": -0.507, "largest_force_left_eV_per_angstrom": 0.233, "dopants": {"Ga": {"effective_coordination_number": 3.73, "oxygen_bond_angstrom": 1.849, "share_of_its_oxygens_on_Si": 0.43, "share_of_its_oxygens_on_Hf": 0.29}, "Y": {"effective_coordination_number": 4.63, "oxygen_bond_angstrom": 2.235, "share_of_its_oxygens_on_Si": 0.55, "share_of_its_oxygens_on_Hf": 0.41}}, "Si_O_Si_bridges": 42, "oxygens_on_one_Si": 12, "O_O_bonds": 0}, "structure_from_the_learned_potentials": {"cell_angstrom": [10.5, 10.5, 29.0], "elements": "O O O O O Si Si O Si Si Si O Si Si O O O Si O Si Si O O Si Si Si O O O O O Si O O O O O O O O Si O O O Si O O O O O O O O Si O O O Si Si O Si Si Si O Si O Si O O O O O Hf O O O Hf O Hf O O O O O O O Hf O O O Hf Hf O O O O Hf O O O O O O Hf Hf O Hf O Hf O O Hf O O Hf Hf O O Hf O Hf O Hf O Hf O Hf O O Hf O Hf O O Hf O O O O O O O Hf Hf Ga O Y Y O O Y O O O Y O O O O Y O Y O Ga", "tags": "10101100000011110010110100110001001100111010000101011100101101001011011021122222121211221221222121211111111222211122211221121112221212122121121111111111111111111111", "positions_angstrom": [[9.752, 7.828, 10.885], [6.463, 9.793, 5.254], [4.753, 7.198, 15.041], [7.145, 3.904, 5.634], [4.728, 5.773, 12.025], [9.38, 0.806, 9.01], [5.062, 9.721, 6.092], [4.737, 3.018, 6.178], [2.286, 0.317, 6.171], [1.471, 7.931, 7.44], [6.609, 5.971, 8.527], [3.157, 4.156, 7.908], [3.491, 4.744, 11.652], [8.981, 4.546, 12.066], [1.184, 8.183, 9.019], [2.642, 4.192, 12.873], [5.326, 6.929, 8.152], [5.747, 4.28, 6.369], [7.468, 5.236, 12.402], [3.699, 2.698, 7.367], [0.394, 8.754, 10.309], [4.494, 3.649, 10.858], [3.79, 0.089, 5.535], [6.251, 5.995, 11.616], [8.681, 3.822, 6.202], [6.807, 9.943, 8.521], [10.131, 10.245, 9.995], [4.086, 8.658, 11.501], [4.597, 8.189, 5.982], [6.177, 4.528, 7.92], [0.676, 4.201, 8.546], [3.982, 2.305, 10.126], [8.748, 3.639, 7.822], [8.982, 10.395, 5.314], [9.895, 5.548, 12.957], [6.55, 7.601, 11.914], [1.889, 9.407, 6.883], [8.011, 6.479, 7.806], [9.742, 2.198, 9.784], [7.752, 0.663, 9.072], [2.157, 4.119, 9.212], [4.516, 2.015, 8.586], [6.498, 2.098, 12.962], [9.978, 0.842, 7.531], [9.97, 1.032, 5.915], [5.452, 10.163, 7.631], [8.366, 7.775, 5.491], [2.372, 2.612, 9.888], [2.732, 6.909, 7.188], [2.339, 7.026, 12.817], [0.962, 0.732, 5.307], [6.134, 10.125, 12.256], [4.579, 0.964, 13.986], [2.661, 8.525, 12.37], [9.45, 2.54, 5.555], [2.49, 1.681, 7.045], [6.679, 5.816, 10.089], [7.912, 9.303, 5.832], [5.672, 8.894, 11.333], [6.275, 9.131, 9.828], [9.066, 6.73, 6.546], [6.18, 7.52, 15.694], [4.341, 6.862, 6.843], [4.889, 5.607, 5.938], [5.356, 1.038, 12.521], [9.337, 5.275, 5.864], [9.711, 3.728, 9.142], [4.393, 1.15, 11.191], [0.046, 7.358, 6.876], [2.522, 5.206, 10.357], [9.214, 4.596, 10.42], [7.828, 9.237, 7.466], [9.662, 9.473, 22.206], [9.722, 3.089, 15.955], [1.845, 7.798, 17.284], [0.275, 0.724, 21.927], [6.994, 7.723, 23.297], [5.842, 2.473, 23.737], [4.403, 2.472, 22.217], [3.034, 9.465, 23.679], [9.542, 9.475, 20.146], [0.59, 5.974, 23.742], [1.218, 4.158, 17.998], [5.843, 5.977, 23.737], [6.115, 8.88, 16.603], [9.097, 2.543, 19.989], [6.994, 4.224, 23.303], [3.033, 5.968, 23.69], [4.287, 9.505, 20.057], [0.276, 4.222, 21.93], [9.659, 2.474, 22.209], [2.892, 7.762, 19.449], [2.997, 0.722, 21.732], [5.523, 4.222, 21.921], [3.034, 2.464, 23.696], [4.186, 5.873, 20.091], [9.661, 5.974, 22.205], [4.22, 2.475, 19.998], [0.59, 2.471, 23.746], [9.81, 7.669, 18.096], [4.132, 4.252, 18.04], [4.181, 0.696, 17.942], [9.972, 9.154, 15.825], [5.29, 2.462, 18.089], [0.558, 6.037, 17.549], [7.219, 9.2, 19.269], [0.405, 9.426, 17.499], [5.524, 7.72, 21.911], [4.405, 5.97, 22.216], [3.0, 7.71, 21.731], [8.281, 2.477, 23.675], [8.545, 7.712, 19.625], [6.651, 1.07, 18.669], [1.781, 6.098, 19.33], [1.742, 7.719, 23.316], [1.741, 4.218, 23.322], [8.25, 4.223, 21.718], [9.092, 9.679, 13.193], [5.47, 5.831, 18.464], [8.25, 0.728, 21.717], [6.991, 0.724, 23.3], [9.578, 5.96, 20.178], [2.902, 0.669, 19.6], [8.281, 9.474, 23.667], [2.674, 4.162, 19.469], [1.732, 2.197, 19.212], [8.465, 0.624, 19.504], [2.998, 4.211, 21.738], [0.591, 9.471, 23.744], [4.407, 9.47, 22.209], [9.796, 0.676, 18.031], [1.743, 0.72, 23.318], [1.035, 5.752, 15.63], [0.278, 7.724, 21.922], [8.385, 4.441, 19.589], [5.843, 9.473, 23.73], [8.282, 5.977, 23.669], [1.783, 9.503, 19.312], [8.252, 7.721, 21.715], [7.076, 6.206, 19.567], [6.759, 3.92, 18.418], [5.521, 0.724, 21.915], [0.667, 2.326, 17.175], [5.548, 9.614, 18.323], [6.273, 1.572, 14.781], [1.495, 9.222, 11.422], [7.856, 4.143, 16.337], [2.449, 0.834, 14.737], [1.924, 2.761, 15.707], [1.553, 0.42, 16.741], [2.618, 7.243, 14.988], [0.986, 1.578, 13.386], [4.553, 7.67, 18.27], [7.497, 7.847, 14.718], [9.878, 1.002, 12.27], [9.175, 4.986, 17.809], [7.551, 0.543, 15.437], [9.292, 3.09, 12.653], [2.654, 9.29, 13.828], [8.822, 7.542, 12.768], [6.533, 6.158, 16.631], [0.817, 3.866, 14.126], [5.999, 2.76, 16.157], [8.435, 9.575, 14.959]]}, "structure_after_r2SCAN": {"cell_angstrom": [10.5, 10.5, 29.0], "elements": "O O O O O Si Si O Si Si Si O Si Si O O O Si O Si Si O O Si Si Si O O O O O Si O O O O O O O O Si O O O Si O O O O O O O O Si O O O Si Si O Si Si Si O Si O Si O O O O O Hf O O O Hf O Hf O O O O O O O Hf O O O Hf Hf O O O O Hf O O O O O O Hf Hf O Hf O Hf O O Hf O O Hf Hf O O Hf O Hf O Hf O Hf O Hf O O Hf O Hf O O Hf O O O O O O O Hf Hf Ga O Y Y O O Y O O O Y O O O O Y O Y O Ga", "tags": "10101100000011110010110100110001001100111010000101011100101101001011011021122222121211221221222121211111111222211122211221121112221212122121121111111111111111111111", "positions_angstrom": [[9.899, 7.822, 10.68], [6.463, 9.793, 5.254], [5.213, 7.669, 14.495], [7.145, 3.904, 5.634], [4.829, 5.87, 11.911], [9.357, 0.834, 8.995], [5.062, 9.721, 6.092], [4.737, 3.018, 6.178], [2.286, 0.317, 6.171], [1.471, 7.931, 7.44], [6.609, 5.971, 8.527], [3.157, 4.156, 7.908], [3.628, 4.828, 11.517], [9.054, 4.569, 12.047], [1.33, 8.217, 9.006], [2.847, 4.332, 12.779], [5.326, 6.929, 8.152], [5.747, 4.28, 6.369], [7.513, 5.18, 12.414], [3.699, 2.698, 7.367], [0.5, 8.847, 10.223], [4.578, 3.705, 10.733], [3.79, 0.089, 5.535], [6.377, 6.029, 11.604], [8.681, 3.822, 6.202], [6.807, 9.943, 8.521], [10.187, 10.281, 9.9], [4.178, 8.668, 11.299], [4.597, 8.189, 5.982], [6.177, 4.528, 7.92], [0.676, 4.201, 8.546], [4.002, 2.335, 10.112], [8.748, 3.639, 7.822], [8.982, 10.395, 5.314], [9.91, 5.619, 12.957], [6.707, 7.626, 11.883], [1.889, 9.407, 6.883], [8.011, 6.479, 7.806], [9.754, 2.223, 9.766], [7.736, 0.692, 9.042], [2.162, 4.149, 9.2], [4.516, 2.015, 8.586], [6.658, 2.159, 12.51], [9.978, 0.842, 7.531], [9.97, 1.032, 5.915], [5.452, 10.163, 7.631], [8.366, 7.775, 5.491], [2.381, 2.661, 9.926], [2.732, 6.909, 7.188], [2.377, 7.283, 12.736], [0.962, 0.732, 5.307], [6.169, 10.124, 12.225], [4.875, 1.195, 13.926], [2.787, 8.731, 12.208], [9.45, 2.54, 5.555], [2.49, 1.681, 7.045], [6.786, 5.826, 10.076], [7.912, 9.303, 5.832], [5.769, 8.884, 11.304], [6.376, 9.09, 9.807], [9.066, 6.73, 6.546], [6.6, 7.987, 15.225], [4.341, 6.862, 6.843], [4.889, 5.607, 5.938], [5.466, 1.089, 12.395], [9.337, 5.275, 5.864], [9.712, 3.752, 9.133], [4.382, 1.171, 11.164], [0.046, 7.358, 6.876], [2.584, 5.273, 10.282], [9.26, 4.649, 10.403], [7.828, 9.237, 7.466], [10.153, 9.92, 21.562], [10.066, 3.464, 15.677], [2.223, 8.242, 16.975], [0.765, 1.17, 21.283], [7.484, 8.17, 22.653], [6.333, 2.92, 23.092], [4.893, 2.918, 21.573], [3.525, 9.912, 23.035], [10.002, 9.892, 19.424], [1.08, 6.42, 23.098], [1.384, 4.568, 17.761], [6.333, 6.423, 23.092], [6.523, 9.391, 16.045], [9.525, 2.994, 19.309], [7.485, 4.671, 22.658], [3.523, 6.415, 23.046], [4.706, 9.989, 19.403], [0.766, 4.668, 21.286], [10.15, 2.92, 21.565], [3.342, 8.164, 18.878], [3.488, 1.168, 21.087], [6.013, 4.668, 21.277], [3.524, 2.91, 23.051], [4.626, 6.326, 19.497], [10.151, 6.42, 21.561], [4.667, 2.909, 19.346], [1.081, 2.917, 23.102], [10.052, 8.127, 17.432], [4.473, 4.711, 17.429], [4.622, 1.154, 17.226], [10.74, 9.89, 15.458], [5.661, 2.938, 17.465], [0.866, 6.463, 17.229], [7.596, 9.685, 18.754], [0.743, 9.84, 17.395], [6.014, 8.166, 21.267], [4.896, 6.416, 21.572], [3.49, 8.156, 21.087], [8.772, 2.924, 23.03], [8.848, 8.128, 19.01], [7.02, 1.534, 18.075], [2.213, 6.506, 18.886], [2.233, 8.165, 22.672], [2.231, 4.665, 22.678], [8.741, 4.67, 21.073], [9.57, 9.817, 12.845], [5.862, 6.236, 17.881], [8.74, 1.174, 21.073], [7.482, 1.171, 22.656], [10.02, 6.424, 19.503], [3.246, 1.066, 18.858], [8.772, 9.921, 23.023], [3.078, 4.584, 18.966], [2.112, 2.682, 18.967], [8.775, 1.074, 18.94], [3.488, 4.658, 21.094], [1.082, 9.918, 23.1], [4.898, 9.916, 21.564], [10.086, 1.106, 17.489], [2.233, 1.166, 22.674], [1.464, 6.076, 15.393], [0.769, 8.171, 21.278], [8.775, 4.888, 18.951], [6.333, 9.92, 23.086], [8.773, 6.424, 23.025], [2.17, 9.841, 19.051], [8.743, 8.168, 21.071], [7.454, 6.624, 19.028], [7.122, 4.373, 17.838], [6.011, 1.17, 21.271], [0.923, 2.736, 17.022], [5.952, 10.12, 17.744], [6.73, 1.844, 14.362], [1.602, 9.434, 11.287], [8.246, 4.611, 15.67], [2.742, 1.015, 14.723], [2.229, 3.011, 15.582], [2.102, 0.867, 16.984], [3.033, 7.555, 14.793], [1.376, 1.813, 13.296], [4.982, 8.095, 17.652], [8.055, 8.258, 14.47], [10.373, 1.168, 12.078], [9.459, 5.519, 17.186], [8.172, 0.969, 14.9], [9.476, 3.136, 12.592], [2.97, 9.572, 13.596], [9.073, 7.7, 12.581], [6.909, 6.609, 16.121], [1.094, 4.074, 14.01], [6.476, 3.197, 15.568], [9.1, 9.968, 14.649]]}, "run_times": ["melt and quench of 2 cells with the learned potential PET-MAD, 64 runs (164 atoms): 2,831 to 5,038 s each on 4 vCPUs (AMD EPYC, Intel Xeon).", "r²SCAN relaxation, 128 runs (164 atoms): 103 to 878 s each on 16 vCPUs (AMD EPYC, Intel Xeon).", "HSE06 single point, 4 runs (164 atoms): 434 to 702 s each on 16 vCPUs (AMD EPYC, Intel Xeon)."]}